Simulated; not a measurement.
{"formula": "La2SnSe5", "space_group": "Pbam", "property": "Bader charges", "method": {"name": "r²SCAN+rVV10, with Bader's analysis of the density", "program": "our DFT code", "known_error": "In our tests on over 100 crystals, our DFT code's and VASP's mean charges of an element differed by 0.01 e in the median, and by about 0.3 e at most, in perchlorates, where our DFT code's match a calculation with all the electrons."}, "notes": ["Sites are numbered by element in the order of the structure's list, and are given only where an element's atoms differ by 0.05 e or more.", "A Bader charge is not an oxidation state: in a salt it's usually smaller, and in an alloy it also counts how the atoms share the space.", "Our own script averages the atoms' charges, and gives any maximum of the density on a bond between two like atoms of a non-metal or metalloid to those atoms.", "Electrons between the atoms, as in an electride, count as an atom's unless the density has a maximum there.", "The values leave out spin–orbit coupling."], "values": {"mean_charges_e": {"La": 1.84, "Sn": 1.32, "Se": -1.0}, "charges_of_unlike_sites_e": {"Se1": -1.07, "Se2": -0.88, "Se3": -1.09}, "mean_basin_volumes_Å3": {"La": 21.1, "Sn": 17.5, "Se": 28.9}}, "structure": {"cell": {"a": 8.239, "b": 11.799, "c": 4.2}, "sites": [["La", "4g", 0.0766, 0.3302, 0], ["Sn", "2b", 0, 0, 0.5], ["Se", "2d", 0, 0.5, 0.5], ["Se", "4g", 0.1931, 0.0683, 0], ["Se", "4h", 0.1443, 0.7945, 0.5]], "relaxed_in": "r²SCAN+rVV10", "starting_structure": "a calculated one, made by putting other elements into a structure from the Materials Project or the Crystallography Open Database and relaxing it with the learned potential PET-OMat"}, "ground_state": {"method": "r²SCAN+rVV10", "program": "our DFT code", "energy_above_hull_meV_per_atom": 0, "magnetic_order": "none"}, "run_times": {"this_property": ["Our DFT code, r²SCAN+rVV10 single point with Bader charges (16 atoms, 216 k-points): 27 s on 16 vCPUs (AMD EPYC)."]}}